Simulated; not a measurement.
{"formula": "ScInPo2", "space_group": "R-3m", "property": "band gap", "method": {"name": "HSE06, without phonons or spin–orbit coupling, but for the values that name the coupling", "program": "dft", "known_error": "In our tests HSE06 closed several narrow gaps, of up to 0.3 eV, and an optical one of 0.75 eV. A zero can also be false where the real crystal has a lower symmetry."}, "notes": ["The calculation keeps the crystal's symmetry, so it could miss a gap that needs orbitals or charges to order, or atoms to pair.", "The remaining notes are on the crystal's structure and ground state.", "Nearly all the compounds of Po from which the hull is built are copies of like elements' compounds, so a missing competing phase is likelier than usual."], "structure": {"cell": {"a": 4.313, "c": 24.111}, "sites": [["Sc", "3a", 0, 0, 0], ["In", "3b", 0, 0, 0.5], ["Po", "6c", 0, 0, 0.2615]], "relaxed_in": "r²SCAN+rVV10", "starting_structure": "a guess, made by putting other elements into another crystal's structure, with its cell estimated from like compounds, by learned potentials and a fit to DFT's volumes"}, "values": {"band_gap_eV": 0.0, "band_gap_with_spin_orbit_eV": 0.0}, "ground_state": {"method": "r²SCAN+rVV10", "program": "dft", "energy_above_hull_meV_per_atom": 31, "band_gap_eV": 0.0, "band_gap_with_spin_orbit_eV": 0.0, "magnetic_order": "none"}, "notes_on_the_results": {"notes": ["The valence and conduction bands overlap, by at least 0.35 eV.", "When HSE06 is made self-consistent with spin–orbit coupling, any gap is still under 0.05 eV.", "The remaining notes are on the crystal's structure and ground state.", "Spin–orbit coupling takes the ground state's density of states at the Fermi level from 0.13 to 0.18 per eV per atom."]}, "run_times": {"this_property": ["HSE06 single point with band energies (4 atoms, 196 k-points, bands at 4 k-points): 49 s on 16 vCPUs (Intel Xeon).", "HSE06+SOC single point with band energies (4 atoms, 196 k-points, bands at 1 k-point): 3.1 min on 16 vCPUs (AMD EPYC).", "Together these used 62 vCPU-minutes."]}}